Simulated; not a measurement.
{"formula": "Ba3Ag2Sb4", "space_group": "C2/m", "property": "relaxed structure and formation energy", "method": {"name": "r²SCAN+rVV10", "program": "dft"}, "notes": ["A learned potential took the relaxation's first steps, and DFT finished it. No distortion of lower symmetry was looked for, except any that an order of spins or orbitals brings, so the crystal may be unstable against one.", "The values with spin–orbit coupling rest on a further run, with no atom moved. All the others leave it out.", "The hull is built from a list of measured and predicted phases of these elements, in the same method. Most of those were relaxed by a learned potential and then loosely by DFT, which in a few left the potential's cell as it was.", "In our tests the cohesive energies of 22 transition metals missed by 0.4 eV per atom on average, and a compound carries its elements' errors in proportion.", "The states at the Fermi level are averaged over about 0.1 eV.", "A label such as Ba1 counts that element's sites, in the structure's order.", "The formation energy is relative to bcc Ba, fcc Ag and rhombohedral Sb.", "Our list of phases has no other structure of this formula, so none was compared."], "values": {"formation_energy_eV_per_atom": -0.851, "energy_above_hull_meV_per_atom": 67, "cohesive_energy_eV_per_atom": 3.54, "band_gap_eV": 0.0, "states_at_fermi_level_per_eV_per_atom": 0.13, "unenhanced_sommerfeld_coefficient_mJ_per_K2_per_mol_of_atoms": 0.3, "density_g_per_cm3": 6.26, "volume_Å3_per_atom": 32.85, "magnetic_order": "none", "formation_energy_with_spin_orbit_eV_per_atom": -0.853, "band_gap_with_spin_orbit_eV": 0.0, "states_at_fermi_level_with_spin_orbit_per_eV_per_atom": 0.12, "dimensions_of_bonding": 3, "is_polar": false, "nearest_neighbours_Å": {"Ag–Sb": 2.72, "Ba–Sb": 3.55}, "neighbours": {"Ba1": "8 Sb (2 at 3.55, 4 at 3.61 and 2 at 3.81 Å) and 4 Ag at 3.77 Å", "Ba2": "8 Sb at 3.63 to 3.80 Å and 4 Ag (1 at 3.64, 1 at 3.67 and 2 at 3.71 Å)", "Ag": "3 Sb (1 at 2.72 and 2 at 2.74 Å) and 6 Ba at 3.64 to 3.77 Å", "Sb1": "2 Ag at 2.74 Å (127° apart), 1 Sb at 3.42 Å and 6 Ba at 3.55 to 3.73 Å", "Sb2": "1 Ag at 2.72 Å, 2 Sb at 2.89 Å and 6 Ba at 3.61 to 3.81 Å"}, "lowest_mixture_of_other_formulas": [{"formula": "BaAgSb", "space_group": "P6_3/mmc", "share_of_atoms": 0.667, "formation_energy_eV_per_atom": -0.925, "structure_is_from": "the Materials Project"}, {"formula": "BaSb2", "space_group": "P2_1/m", "share_of_atoms": 0.333, "formation_energy_eV_per_atom": -0.903, "structure_is_from": "the Materials Project"}], "energy_above_that_mixture_meV_per_atom": 67}, "structure": {"cell": {"a": 12.759, "b": 4.914, "c": 9.691, "beta": 103.34}, "sites": [["Ba", "2a", 0, 0, 0], ["Ba", "4i", 0.3513, 0, 0.3345], ["Ag", "4i", 0.3725, 0, 0.7158], ["Sb", "4i", 0.076, 0, 0.3759], ["Sb", "4i", 0.2871, 0, 0.9484]], "relaxed_in": "r²SCAN+rVV10", "before_relaxation": {"source": "a calculated one from the Alexandria database", "space_group": "C2/m", "cell": {"a": 12.965, "b": 4.953, "c": 9.839, "beta": 103.06}, "sites": [["Ba", "2a", 0, 0, 0], ["Ba", "4i", 0.3485, 0, 0.3341], ["Ag", "4i", 0.3755, 0, 0.7167], ["Sb", "4i", 0.0728, 0, 0.3753], ["Sb", "4i", 0.2875, 0, 0.9472]]}}, "notes_on_the_results": {"notes": ["No moments survive from a start with parallel spins.", "It has no gap, as the valence and conduction bands overlap, by at least 0.36 eV.", "With spin–orbit coupling it has no gap, as the valence and conduction bands overlap by at least 0.29 eV. Without it there is none, as they overlap by at least 0.36 eV. The two overlaps come from different k-points, so a change in them needn't all be the coupling's."], "on_the_method": {"known_error": "On compounds with a large volume per atom in our tests, it missed measured formation enthalpies by 0.06 eV per atom and volumes by 1.7% on average. Its competing phases and elements may have used any of our builds. Put on one zero, their energies agreed within 0.13 meV per atom in nine of ten, but about one magnetic run in fifty ended in another state."}}, "run_times": {"relaxation_and_ground_state": ["The learned potential PET-MAD, first guess at the structure, which DFT may not use (9 atoms): 12 s on 4 vCPUs (Intel Xeon).", "r²SCAN+rVV10 single point, 2 runs (9 atoms): 17 s (30 k-points, spin-polarised) and 19 s (120 k-points, light settings) on 4 vCPUs (Intel Xeon).", "r²SCAN+rVV10 single point, 2 runs (9 atoms): 8 s (120 k-points, spin-polarised, light settings) and 12 s (300 k-points) on 16 vCPUs (Intel Xeon).", "r²SCAN+rVV10 relaxation, 2 runs (9 atoms): 16 s (162 k-points, 7 steps) and 29 s (300 k-points, 6 steps) on 16 vCPUs (Intel Xeon).", "r²SCAN+rVV10 single point with band energies, 3 runs (9 atoms, 180 k-points): from 8 s (bands at 45 k-points) to 19 s (bands at 229 k-points) on 16 vCPUs (Intel Xeon), summing to 40 s.", "r²SCAN+rVV10 single point with density of states (9 atoms, 60 k-points, 480-point k-mesh for the density of states): 14 s on 16 vCPUs (Intel Xeon).", "r²SCAN+rVV10+SOC single point with density of states (9 atoms, 60 k-points, 480-point k-mesh for the density of states): 56 s on 16 vCPUs (Intel Xeon).", "r²SCAN+rVV10+SOC single point with band energies (9 atoms, 60 k-points, bands at 13 k-points): 10 s on 16 vCPUs (Intel Xeon).", "Together these used 53 vCPU-minutes."]}}